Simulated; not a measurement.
{"formula": "HfAu2", "space_group": "I4/mmm", "property": "cell", "units": {"volume": "Å³ per atom", "a": "Å", "c": "Å"}, "notes": ["A calculated cell leaves out zero-point and thermal expansion, unless its method names them.", "The starting structure is a calculated one from the Materials Project, with 3 atoms in the primitive cell.", "Each ground state has the lowest of a few collinear magnetic orders, which needn't be the real crystal's.", "A method without structure_from relaxed the crystal itself. Its time sums all of its runs on this crystal, with any search of magnetic orders. A method with structure_from starts from that ground state, whose runs its time leaves out, and so does one with relaxed_again_from, which then relaxes the crystal by its own method. Runs on elements and free atoms, which many crystals share, are mostly left out too. Machines differ, so like runs' times can differ severalfold. K-points are counted before symmetry."], "calculated": {"learned potentials": [{"method": "MACE-MPA-0 (a learned potential that was trained on PBE), at its own relaxed structure and not DFT's", "program": "UPET 0.3.1; MACE 0.3.16; ASE 3.30", "calculation": "a look by learned potentials", "values": {"volume": 18.68}, "vCPU_hours": 0.29, "longest_run": "The learned potentials MACE-MPA-0, PET-MAD, PET-OMat and PET-OMATPES, relaxation in each (2 atoms): 31 s on 4 vCPUs (AMD EPYC)", "time_is_shared_with": ["PET-OMATPES", "PET-OMat"]}, {"method": "PET-OMat (a learned potential that was trained on PBE), at its own relaxed structure and not DFT's", "program": "UPET 0.3.1; MACE 0.3.16; ASE 3.30", "calculation": "a look by learned potentials", "values": {"volume": 18.67}, "vCPU_hours": 0.29, "longest_run": "The learned potentials MACE-MPA-0, PET-MAD, PET-OMat and PET-OMATPES, relaxation in each (2 atoms): 31 s on 4 vCPUs (AMD EPYC)", "time_is_shared_with": ["PET-OMATPES", "MACE-MPA-0"]}, {"method": "PET-OMATPES (a learned potential that was trained on r²SCAN), at its own relaxed structure and not DFT's", "program": "UPET 0.3.1; MACE 0.3.16; ASE 3.30", "calculation": "a look by learned potentials", "values": {"volume": 18.26}, "vCPU_hours": 0.29, "longest_run": "The learned potentials MACE-MPA-0, PET-MAD, PET-OMat and PET-OMATPES, relaxation in each (2 atoms): 31 s on 4 vCPUs (AMD EPYC)", "time_is_shared_with": ["PET-OMat", "MACE-MPA-0"]}], "the local density approximation": [{"method": "LDA", "program": "our DFT code", "values": {"volume": 17.51, "a": 3.498, "c": 8.589}, "magnetic_order": "none", "vCPU_hours": 0.048, "longest_run": "Our DFT code, LDA relaxation (3 atoms, 4,000 k-points, 4 steps): 12 s on 4 vCPUs (AMD EPYC)"}], "GGAs": [{"method": "AM05", "program": "VASP 6.6.1", "values": {"volume": 17.84, "a": 3.515, "c": 8.665}, "magnetic_order": "none"}, {"method": "BLYP", "program": "our DFT code", "values": {"volume": 19.83, "a": 3.663, "c": 8.865}, "magnetic_order": "none", "vCPU_hours": 0.082, "longest_run": "Our DFT code, BLYP relaxation (3 atoms, 3,888 k-points, 5 steps): 12 s on 4 vCPUs (AMD EPYC)"}, {"method": "PBE", "program": "VASP 6.6.1", "values": {"volume": 18.71, "a": 3.576, "c": 8.78}, "magnetic_order": "none"}, {"method": "PBE", "program": "our DFT code", "values": {"volume": 18.76, "a": 3.579, "c": 8.787}, "magnetic_order": "none", "vCPU_hours": 0.079, "longest_run": "Our DFT code, PBE relaxation (3 atoms, 4,000 k-points, 4 steps): 13 s on 4 vCPUs (AMD EPYC)"}, {"method": "PBEsol", "program": "our DFT code", "values": {"volume": 17.96, "a": 3.526, "c": 8.668}, "magnetic_order": "none", "vCPU_hours": 0.042, "longest_run": "Our DFT code, PBEsol relaxation (3 atoms, 4,000 k-points, 4 steps): 10 s on 4 vCPUs (AMD EPYC)"}, {"method": "PBEsol", "program": "VASP 6.6.1", "values": {"volume": 17.91, "a": 3.523, "c": 8.659}, "magnetic_order": "none"}, {"method": "revPBE", "program": "our DFT code", "values": {"volume": 19.07, "a": 3.599, "c": 8.833}, "magnetic_order": "none", "vCPU_hours": 0.087, "longest_run": "Our DFT code, revPBE single point (6 atoms, 288 k-points, spin-polarised, light settings): 11 s on 4 vCPUs (AMD EPYC)"}, {"method": "RPBE", "program": "our DFT code", "values": {"volume": 19.19, "a": 3.607, "c": 8.852}, "magnetic_order": "none", "vCPU_hours": 0.11, "longest_run": "Our DFT code, RPBE single point (6 atoms, 288 k-points, spin-polarised, light settings): 15 s on 4 vCPUs (AMD EPYC)"}], "GGAs with dispersion forces": [{"method": "BEEF-vdW", "program": "VASP 6.6.1", "values": {"volume": 19.03, "a": 3.586, "c": 8.879}, "magnetic_order": "none"}, {"method": "optB86b-vdW", "program": "VASP 6.6.1", "values": {"volume": 18.26, "a": 3.544, "c": 8.72}, "magnetic_order": "none"}, {"method": "optB88-vdW", "program": "VASP 6.6.1", "values": {"volume": 18.64, "a": 3.573, "c": 8.76}, "magnetic_order": "none"}, {"method": "PBE+D3", "program": "our DFT code", "values": {"volume": 18.14, "a": 3.533, "c": 8.719}, "magnetic_order": "none", "vCPU_hours": 0.047, "longest_run": "Our DFT code, PBE+D3 relaxation (3 atoms, 4,000 k-points, 4 steps): 11 s on 4 vCPUs (AMD EPYC)"}, {"method": "rev-vdW-DF2", "program": "VASP 6.6.1", "values": {"volume": 18.32, "a": 3.549, "c": 8.725}, "magnetic_order": "none"}, {"method": "revPBE+D3", "program": "our DFT code", "values": {"volume": 17.9, "a": 3.513, "c": 8.704}, "magnetic_order": "none", "vCPU_hours": 0.051, "longest_run": "Our DFT code, revPBE+D3 relaxation (3 atoms, 4,000 k-points, 5 steps): 15 s on 4 vCPUs (AMD EPYC)"}, {"method": "rVV10", "program": "VASP 6.6.1", "values": {"volume": 19.17, "a": 3.6, "c": 8.878}, "magnetic_order": "none"}, {"method": "vdW-DF-cx", "program": "VASP 6.6.1", "values": {"volume": 17.99, "a": 3.525, "c": 8.685}, "magnetic_order": "none"}, {"method": "vdW-DF2", "program": "VASP 6.6.1", "values": {"volume": 20.47, "a": 3.69, "c": 9.021}, "magnetic_order": "none"}, {"method": "vdW-DF3-opt2", "program": "VASP 6.6.1", "values": {"volume": 18.26, "a": 3.545, "c": 8.716}, "magnetic_order": "none"}], "meta-GGAs": [{"method": "LAK", "program": "VASP 6.6.1", "values": {"volume": 19.15, "a": 3.596, "c": 8.887}, "magnetic_order": "ferromagnetic, undecided"}, {"method": "MS2", "program": "VASP 6.6.1", "values": {"volume": 17.82, "a": 3.515, "c": 8.653}, "magnetic_order": "none"}, {"method": "OFR2", "program": "VASP 6.6.1", "values": {"volume": 17.99, "a": 3.532, "c": 8.655}, "magnetic_order": "none"}, {"method": "revTPSS", "program": "VASP 6.6.1", "values": {"volume": 17.92, "a": 3.514, "c": 8.707}, "magnetic_order": "none"}, {"method": "r²SCAN", "program": "our DFT code", "values": {"volume": 18.35, "a": 3.553, "c": 8.723}, "magnetic_order": "ferromagnetic, undecided", "vCPU_hours": 0.32, "H100_GPU_hours": 0.0012, "longest_run": "Our DFT code, r²SCAN single point with band energies (3 atoms, 4,000 k-points, bands at 348 k-points, spin-polarised): 29 s on 16 vCPUs (Intel Xeon)"}, {"method": "r²SCAN", "program": "VASP 6.6.1", "values": {"volume": 18.27, "a": 3.547, "c": 8.711}, "magnetic_order": "ferromagnetic, undecided"}, {"method": "r²SCAN", "program": "ABINIT 10.8.3", "values": {"volume": 18.33, "a": 3.552, "c": 8.719}, "magnetic_order": "ferromagnetic, undecided"}, {"method": "r²SCAN+D3", "program": "our DFT code", "values": {"volume": 18.08, "a": 3.532, "c": 8.693}, "magnetic_order": "ferromagnetic, undecided", "vCPU_hours": 0.27, "longest_run": "Our DFT code, r²SCAN+D3 single point (6 atoms, 288 k-points, spin-polarised, light settings): 23 s on 4 vCPUs (AMD EPYC)"}, {"method": "r²SCAN+D4", "program": "our DFT code", "values": {"volume": 18.21, "a": 3.542, "c": 8.706}, "magnetic_order": "ferromagnetic, undecided", "vCPU_hours": 0.24, "longest_run": "Our DFT code, r²SCAN+D4 single point (6 atoms, 288 k-points, spin-polarised, light settings): 24 s on 4 vCPUs (AMD EPYC)"}, {"method": "r²SCAN+rVV10", "program": "our DFT code", "values": {"volume": 18.1, "a": 3.534, "c": 8.696}, "magnetic_order": "ferromagnetic, undecided", "vCPU_hours": 0.32, "longest_run": "Our DFT code, r²SCAN+rVV10 single point (6 atoms, 288 k-points, spin-polarised, light settings): 34 s on 4 vCPUs (AMD EPYC)"}, {"method": "SCAN", "program": "VASP 6.6.1", "values": {"volume": 17.83, "a": 3.533, "c": 8.571}, "magnetic_order": "none"}], "hybrid functionals": [{"method": "B3LYP", "program": "our DFT code", "values": {"volume": 19.24, "a": 3.625, "c": 8.785}, "magnetic_order": "none", "vCPU_hours": 2.1, "H100_GPU_hours": 0.0012, "longest_run": "Our DFT code, B3LYP relaxation (3 atoms, 432 k-points, 6 steps): 3.5 min on 16 vCPUs (Intel Xeon)"}, {"method": "HSE06", "program": "our DFT code", "values": {"volume": 18.38, "a": 3.551, "c": 8.745}, "magnetic_order": "ferromagnetic, too faint to trust", "vCPU_hours": 2.0, "H100_GPU_hours": 0.0012, "longest_run": "Our DFT code, HSE06 relaxation (3 atoms, 432 k-points, spin-polarised, 4 steps): 2.6 min on 16 vCPUs (AMD EPYC)"}, {"method": "HSE06", "program": "VASP 6.6.1", "values": {"volume": 18.3, "a": 3.586, "c": 8.539}, "magnetic_order": "none"}, {"method": "HSE06+D3", "program": "our DFT code", "values": {"volume": 17.59, "a": 3.495, "c": 8.642}, "magnetic_order": "ferromagnetic, too faint to trust", "vCPU_hours": 53, "longest_run": "Our DFT code, HSE06+D3 relaxation (3 atoms, 512 k-points, spin-polarised, 5 steps): 2.5 h on 16 vCPUs (Intel Xeon)"}, {"method": "HSEsol", "program": "our DFT code", "values": {"volume": 17.89, "a": 3.521, "c": 8.659}, "magnetic_order": "ferromagnetic, too faint to trust", "vCPU_hours": 3.3, "H100_GPU_hours": 0.0012, "longest_run": "Our DFT code, HSEsol relaxation (3 atoms, 432 k-points, spin-polarised, 5 steps): 7.1 min on 16 vCPUs (AMD EPYC)"}, {"method": "PBE0", "program": "our DFT code", "values": {"volume": 18.36, "a": 3.555, "c": 8.717}, "magnetic_order": "none", "vCPU_hours": 2.9, "H100_GPU_hours": 0.0012, "longest_run": "Our DFT code, PBE0 relaxation (3 atoms, 432 k-points, 4 steps): 4.2 min on 16 vCPUs (AMD EPYC)"}, {"method": "r²SCAN0", "program": "our DFT code", "values": {"volume": 18.19, "a": 3.538, "c": 8.716}, "magnetic_order": "ferromagnetic", "vCPU_hours": 3.3, "H100_GPU_hours": 0.0012, "longest_run": "Our DFT code, r²SCAN0 relaxation (3 atoms, 432 k-points, spin-polarised, 4 steps): 4.8 min on 16 vCPUs (AMD EPYC)"}, {"method": "r²SCANh", "program": "our DFT code", "values": {"volume": 18.27, "a": 3.544, "c": 8.731}, "magnetic_order": "ferromagnetic", "vCPU_hours": 3.8, "H100_GPU_hours": 0.0012, "longest_run": "Our DFT code, r²SCANh single point (3 atoms, 432 k-points, spin-polarised): 4.9 min on 16 vCPUs (Intel Xeon)"}]}, "without_a_value": [{"methods": ["r²SCAN-L in VASP"], "why": "It gave no result. The electrons settled in another state when the bands were calculated."}]}